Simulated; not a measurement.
{"formula": "LuSCl", "space_group": "Pmmn", "property": "spin–orbit splittings at the band edges", "method": {"name": "r²SCAN with spin–orbit coupling", "program": "dft", "known_error": "In our tests on 11 semiconductors with no atom heavier than tellurium, r²SCAN's split-off energies were typically 5% under the measured ones (in Carrier and Wei, arXiv:cond-mat/0403409), while its gaps are usually too narrow, and its spin splittings have had only one test against measurement (Sakano et al., arXiv:1205.3005)."}, "notes": ["The bands, and so the gap, were made self-consistent with spin–orbit coupling, with no atom moved.", "The crystal has an inversion, which with time reversal keeps every level twofold, so no band's spins are split.", "The remaining notes are on the crystal's structure and ground state.", "The gap in r²SCAN+rVV10 is typically 20 to 30% too narrow, by our tests."], "caution": "The crystal's structure or ground state is in some doubt; see the notes after the results.", "values": {"r²SCAN_gap_without_the_coupling_eV": 3.19, "r²SCAN_gap_with_the_coupling_eV": 3.15, "valence_top_at": "Γ", "conduction_bottom_at": "Γ", "valence_spin_splitting_meV": 0, "valence_spin_splitting_coefficient_α_eV_Å": 0, "conduction_spin_splitting_meV": 0, "conduction_spin_splitting_coefficient_α_eV_Å": 0}, "structure": {"origin_choice": 2, "cell": {"a": 3.858, "b": 5.252, "c": 7.427}, "sites": [["Lu", "2a", 0.25, 0.25, 0.1488], ["S", "2b", 0.25, 0.75, 0.1018], ["Cl", "2b", 0.25, 0.75, 0.6171]], "relaxed_in": "r²SCAN+rVV10", "starting_structure": "a calculated one, made by putting other elements into a structure from the Materials Project or the Crystallography Open Database and relaxing it with the learned potential PET-OMat"}, "ground_state": {"method": "r²SCAN+rVV10", "program": "dft", "energy_above_hull_meV_per_atom": 0, "magnetic_order": "none"}, "notes_on_the_results": {"notes": ["Without the coupling, neither edge is a threefold level that lies clear of the other bands, so no split-off energy is given.", "The remaining notes are on the crystal's structure and ground state.", "Learned potentials relaxed some other structures of this formula and put them higher, and DFT didn't calculate them, so one may still be lower."]}, "run_times": {"this_property": ["r²SCAN single point, 2 runs (6 atoms): 5 s (72 k-points) and 10 s (240 k-points) on 4 vCPUs (AMD EPYC).", "r²SCAN single point with band energies, 2 runs (6 atoms, 72 k-points): 5 s (bands at 4 k-points) and 9 s (bands at 90 k-points) on 4 vCPUs (AMD EPYC).", "r²SCAN+SOC single point with band energies (6 atoms, 72 k-points, with a search for the band edges over many further k-points): 5 s on 16 vCPUs (AMD EPYC).", "Together these used 3.3 vCPU-minutes."]}}